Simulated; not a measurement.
{"formula": "MoRh6Ga", "space_group": "P4/mmm", "property": "Bader charges", "method": {"name": "r²SCAN, with Bader's analysis of the density", "program": "our DFT code", "known_error": "In our tests on over 100 crystals, our DFT code's and VASP's mean charges of an element differed by 0.01 e in the median, and by about 0.3 e at most, in perchlorates, where our DFT code's match a calculation with all the electrons."}, "notes": ["A Bader charge is not an oxidation state: in a salt it's usually smaller, and in an alloy it also counts how the atoms share the space.", "Our own script averages the atoms' charges, and gives any maximum of the density on a bond between two like atoms of a non-metal or metalloid to those atoms.", "Electrons between the atoms, as in an electride, count as an atom's unless the density has a maximum there."], "caution": "The crystal's structure or ground state is in some doubt; see the notes after the results.", "structure": {"cell": {"a": 3.822, "c": 7.618}, "sites": [["Mo", "1a", 0, 0, 0], ["Rh", "1c", 0.5, 0.5, 0], ["Rh", "1d", 0.5, 0.5, 0.5], ["Rh", "4i", 0, 0.5, 0.2461], ["Ga", "1b", 0, 0, 0.5]], "relaxed_in": "r²SCAN", "starting_structure": "a calculated one from the Alexandria database"}, "values": {"mean_charges_e": {"Mo": 1.09, "Rh": -0.29, "Ga": 0.65}, "mean_basin_volumes_Å3": {"Mo": 12.2, "Rh": 14.7, "Ga": 11.2}}, "ground_state": {"method": "r²SCAN", "program": "our DFT code", "energy_above_hull_meV_per_atom": 6, "magnetic_order": "none"}, "notes_on_the_results": {"notes": ["The remaining notes are on the crystal's structure and ground state.", "The crystal lies 6 meV per atom above another structure of this formula, one built by analogy with a form of ScMoRh₆, in space group P4/mmm too but with its atoms arranged differently."]}, "run_times": {"this_property": ["Our DFT code, r²SCAN single point with Bader charges (8 atoms, 810 k-points): 31 s on 4 vCPUs (Intel Xeon)."]}}